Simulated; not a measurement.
{"formula": "Y2Rh5B2Sb", "space_group": "P4/mbm", "property": "electric field gradients and quadrupole couplings", "method": {"name": "r²SCAN", "program": "dft", "known_error": "In our tests on 74 crystals, 83 quadrupole couplings of various elements lay typically 10% from the measured ones, and within 25% four times in five, though small ones can be far off."}, "notes": ["The gradients are for atoms at rest. Vzz is the tensor's principal value of largest size. A coupling is the size of eQVzz/h, for the isotope's tabulated quadrupole moment Q (Stone, IAEA, INDC(NDS)-0833, 2021). A site's number counts its element's sites in the structure's order.", "Spin–orbit coupling is left out, which can move the gradients at and beside Sb. In our tests it moved some heavy elements' by next to nothing, and Bi's in Bi₂Se₃ by over half."], "caution": "Some of these results are doubtful; see the notes after them.", "values": {"sites": {"Y": {"Vzz_1e21_V_per_m2": -5.94, "asymmetry": 0.58}, "Rh1": {"Vzz_1e21_V_per_m2": -7.27, "asymmetry": 0.59}, "Rh2": {"Vzz_1e21_V_per_m2": -2.89, "asymmetry": 0.68}, "B": {"Vzz_1e21_V_per_m2": -0.49, "asymmetry": 0.36, "isotope": "11B", "quadrupole_coupling_size_MHz": 0.481, "highest_NQR_line_MHz": 0.245}, "Sb": {"Vzz_1e21_V_per_m2": 10.3, "asymmetry": 0.0, "Vzz_axis": "along c", "isotope": "121Sb", "quadrupole_coupling_size_MHz": 135, "highest_NQR_line_MHz": 40.6}}}, "structure": {"cell": {"a": 9.467, "c": 3.311}, "sites": [["Y", "4g", 0.1752, 0.6752, 0], ["Rh", "2c", 0, 0.5, 0.5], ["Rh", "8j", 0.071, 0.2244, 0.5], ["B", "4g", 0.3803, 0.8803, 0], ["Sb", "2a", 0, 0, 0]], "relaxed_in": "r²SCAN", "starting_structure": "a calculated one from the Alexandria database"}, "ground_state": {"method": "r²SCAN", "program": "dft", "energy_above_hull_meV_per_atom": 11, "magnetic_order": "none"}, "notes_on_the_results": {"notes": ["By Löwdin's projections, Sb's p orbital along the axis of Vzz holds 1.05 electrons, and the two across it 1.17 each on average. These counts move charge from anions to cations, so they compare only between sites with like neighbours, and to about 0.03 electron. In our tests an imbalance of under 0.2 electron followed the gradient poorly.", "At Y, Rh1, Rh2 and B, a coarser mesh of k-points may change the gradient by up to a quarter, or by 0.04 × 10²¹ V/m² where it is small."]}, "run_times": {"this_property": ["r²SCAN single point with electric field gradients, 2 runs (20 atoms): 9 s (288 k-points) and 31 s (640 k-points) on 16 vCPUs.", "r²SCAN single point (20 atoms, 288 k-points): 20 s on 16 vCPUs (Intel Xeon).", "Together these used 16 vCPU-minutes."]}}